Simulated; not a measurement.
{"formula": "Ba2In3Sn4", "space_group": "Cmce", "property": "electric field gradients and quadrupole couplings", "method": {"name": "r²SCAN", "program": "dft", "known_error": "In our tests on 74 crystals, 83 quadrupole couplings of various elements lay typically 10% from the measured ones, and within 25% four times in five, though small ones can be far off."}, "notes": ["The gradients are for atoms at rest. Vzz is the tensor's principal value of largest size. A coupling is the size of eQVzz/h, for the isotope's tabulated quadrupole moment Q (Stone, IAEA, INDC(NDS)-0833, 2021). A site's number counts its element's sites in the structure's order.", "Spin–orbit coupling is left out, which can move the gradients at and beside In and Sn. In our tests it moved some heavy elements' by next to nothing, and Bi's in Bi₂Se₃ by over half.", "The remaining notes are on the crystal's structure and ground state.", "r²SCAN puts grey tin, the reference for Sn, about 0.1 eV per atom too far below white tin, the metal (against the real difference in Mehl et al., arXiv:2010.07168). So a metal's formation energy can be about 0.1 eV too high for each Sn atom, as our fit to measured intermetallics also finds, with a wide scatter. That changes its energy above the hull only where elemental Sn is a competing phase."], "caution": "Some of these results are doubtful; see the notes after them.", "structure": {"cell": {"a": 6.885, "b": 17.483, "c": 9.163}, "sites": [["Ba", "8f", 0, 0.1132, 0.4169], ["In", "4a", 0, 0, 0], ["In", "8e", 0.25, 0.2795, 0.25], ["Sn", "8e", 0.25, 0.4458, 0.25], ["Sn", "8f", 0, 0.1849, 0.0429]], "relaxed_in": "r²SCAN", "starting_structure": "a calculated one from the Alexandria database"}, "values": {"sites": {"Ba": {"Vzz_1e21_V_per_m2": -1.36, "asymmetry": 0.89, "isotope": "137Ba", "quadrupole_coupling_size_MHz": 7.76, "highest_NQR_line_MHz": 4.36}, "In1": {"Vzz_1e21_V_per_m2": 7.0, "asymmetry": 0.31, "Vzz_axis": "at 87° to its shortest bond (to Sn)", "isotope": "115In", "quadrupole_coupling_size_MHz": 131, "highest_NQR_line_MHz": 21.6}, "In2": {"Vzz_1e21_V_per_m2": -9.85, "asymmetry": 0.81, "Vzz_axis": "along b (towards a neighbouring Sn)", "isotope": "115In", "quadrupole_coupling_size_MHz": 184, "highest_NQR_line_MHz": 29.0}, "Sn1": {"Vzz_1e21_V_per_m2": 16.5, "asymmetry": 0.4}, "Sn2": {"Vzz_1e21_V_per_m2": 9.88, "asymmetry": 0.85}}}, "ground_state": {"method": "r²SCAN", "program": "dft", "energy_above_hull_meV_per_atom": 42, "magnetic_order": "none"}, "notes_on_the_results": {"notes": ["By Löwdin's projections, In1's p orbital along the axis of Vzz holds 0.61 electrons, and the two across it 0.67 each on average; In2's p orbital along the axis of Vzz holds 0.72 electrons, and the two across it 0.61 each on average. These counts move charge from anions to cations, so they compare only between sites with like neighbours, and to about 0.03 electron. In our tests an imbalance of under 0.2 electron followed the gradient poorly.", "At Ba, Sn1 and Sn2, a coarser mesh of k-points may change the gradient by up to a quarter, or by 0.04 × 10²¹ V/m² where it is small.", "Where the asymmetry is near 1, Vzz's sign and axis say little."]}, "run_times": {"this_property": ["r²SCAN single point with electric field gradients, 2 runs (18 atoms): 16 s (360 k-points) and 17 s (160 k-points) on 16 vCPUs.", "r²SCAN single point (18 atoms, 160 k-points): 15 s on 16 vCPUs (AMD EPYC).", "Together these used 13 vCPU-minutes."]}}